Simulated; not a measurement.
{"formula": "Y2NpN4", "space_group": "Pbam", "property": "relaxed structure and formation energy", "method": {"name": "r²SCAN", "program": "dft", "known_error": "On compounds of Pa to Cm in our tests, with or without rVV10, it missed over 50 measured formation enthalpies by 0.07 to 0.08 eV per atom and 147 volumes by 2.2% on average."}, "notes": ["A learned potential took the relaxation's first steps, and DFT finished it. No distortion of lower symmetry was looked for, except any that an order of spins or orbitals brings, so the crystal may be unstable against one.", "The values with spin–orbit coupling rest on a further run, with no atom moved and the spins started along c. All the others leave it out. With Pa to Cm we haven't tested the coupling's effect on the formation energy against measurement, and it can differ much between functionals and between programs.", "The hull is built from a list of measured and predicted phases of these elements, in the same method. Most of those were relaxed by a learned potential and then loosely by DFT, which in a few left the potential's cell as it was.", "In our tests the cohesive energies of 22 transition metals missed by 0.4 eV per atom on average, and a compound carries its elements' errors in proportion.", "In our tests the cohesive energies of Th to Cm missed by up to 1 eV per atom.", "A label such as N1 counts that element's sites, in the structure's order.", "The formation energy is relative to hcp Y (ferromagnetic in r²SCAN, unlike the real metal; the moments lower that metal by about 40 meV per Y atom), α-Np and N₂ molecules.", "Our list of phases has no other structure of this formula, so none was compared.", "A partly filled 5f shell has several states in r²SCAN, and a calculation can end in one that is up to 0.1 eV per atom above the lowest, with another gap and another ranking of the magnetic orders.", "The moments on neptunium are the spins alone, without the orbital moment, which opposes the spin and is usually as large or larger. The real moments on neptunium, and their order, may be quite different, or they may vanish.", "Neptunium has no stable isotope, so this crystal is radioactive.", "With spin–orbit coupling a gap in r²SCAN is usually too narrow, so it needn't be nearer the real one than the gap without.", "r²SCAN can choose the wrong magnetic order, or give one to a crystal that really has none."], "values": {"formation_energy_eV_per_atom": -1.735, "energy_above_hull_meV_per_atom": 0, "cohesive_energy_eV_per_atom": 6.27, "band_gap_eV": 1.03, "gap_is_direct": false, "least_direct_gap_eV": 1.18, "density_g_per_cm3": 7.97, "volume_Å3_per_atom": 14.01, "magnetic_order": "antiferromagnetic", "kind_of_order_is_decided_in_this_method": true, "net_moment_μB_per_formula_unit": 0.0, "formation_energy_with_spin_orbit_eV_per_atom": -1.768, "band_gap_with_spin_orbit_eV": 0.79, "dimensions_of_bonding": 3, "is_polar": false, "nearest_neighbours_Å": {"Np–N": 2.02, "Y–N": 2.33}, "neighbours": {"Y": "7 N (6 at 2.33 to 2.47 and 1 at 2.80 Å), 5 Y (2 at 3.21, 1 at 3.51 and 2 at 3.52 Å) and 4 Np (2 at 3.50 and 2 at 3.58 Å)", "Np": "6 N (2 at 2.02 and 4 at 2.26 Å), 8 Y (4 at 3.50 and 4 at 3.58 Å) and 2 Np at 3.52 Å [NpN₆ octahedron, uneven bonds, angles 78 to 102°]", "N1": "2 Np at 2.26 Å and 3 Y (1 at 2.33, 1 at 2.46 and 1 at 2.80 Å)", "N2": "1 Np at 2.02 Å and 4 Y (2 at 2.45 and 2 at 2.47 Å)"}, "lowest_mixture_of_other_formulas": [{"formula": "YN", "space_group": "Fm-3m", "share_of_atoms": 0.571, "formation_energy_eV_per_atom": -1.959, "structure_is_from": "the Materials Project"}, {"formula": "Np16N25", "space_group": "R3", "share_of_atoms": 0.366, "formation_energy_eV_per_atom": -1.52, "structure_is_by_analogy": true}, {"formula": "N2", "space_group": "Pa-3", "share_of_atoms": 0.062, "formation_energy_eV_per_atom": -0.016, "structure_is_from": "the Materials Project"}], "energy_above_that_mixture_meV_per_atom": -58}, "structure": {"cell": {"a": 5.808, "b": 9.597, "c": 3.519}, "sites": [["Y", "4g", 0.0694, 0.3219, 0], ["Np", "2b", 0, 0, 0.5], ["N", "4g", 0.2307, 0.0473, 0], ["N", "4h", 0.1393, 0.807, 0.5]], "relaxed_in": "r²SCAN", "before_relaxation": {"source": "a calculated one from the Alexandria database", "space_group": "Pbam", "cell": {"a": 5.828, "b": 9.67, "c": 3.523}, "sites": [["Y", "4g", 0.0683, 0.3222, 0], ["Np", "2b", 0, 0, 0.5], ["N", "4g", 0.2285, 0.0467, 0], ["N", "4h", 0.1397, 0.8065, 0.5]]}}, "notes_on_the_results": {"notes": ["Through its 7 N, Y shares faces with 2 Y, edges with 3 Y and 4 Np, and corners with 6 Y and 2 Np. Through its 6 N, Np shares edges with 8 Y and 2 Np, and corners with 4 Y.", "The relaxed crystal is itself among the listed phases, one from Alexandria.", "Its gap is called direct or indirect in the zone of the magnetic cell, which is twice as large as the crystal's primitive cell and folds its bands. r²SCAN puts the filled 5f levels of neptunium too high and the empty ones too low, so the real gap may be much wider than r²SCAN's."]}, "run_times": {"relaxation_and_ground_state": ["The learned potential PET-OMat, first guess at the structure, which DFT may not use (14 atoms): 8 s on 4 vCPUs (AMD EPYC).", "r²SCAN single point, 11 runs: from 12 s (14 atoms, 60 k-points, light settings) to 1.7 min (28 atoms, 30 k-points, spin-polarised, light settings) on 4 vCPUs, summing to 5.3 min.", "r²SCAN single point, 13 runs (spin-polarised): from 16 s (28 atoms, 45 k-points, light settings) to 86 s (28 atoms, 30 k-points, light settings) on 16 vCPUs (AMD EPYC), summing to 6.4 min.", "r²SCAN relaxation (14 atoms, 135 k-points, spin-polarised, 7 steps): 57 s on 16 vCPUs (AMD EPYC).", "r²SCAN single point with band energies, 3 runs (28 atoms, spin-polarised): from 27 s (18 k-points, bands at 13 k-points) to 45 s (96 k-points, bands at 58 k-points) on 16 vCPUs (AMD EPYC), summing to 1.9 min.", "r²SCAN+SOC single point with band energies, 2 runs (28 atoms, 18 k-points): 2.9 min (bands at 13 k-points) and 21 min (with a search for the band edges over many further k-points) on 16 vCPUs (AMD EPYC).", "Together these used 9.2 vCPU-hours."]}}